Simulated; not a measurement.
{"series": "Reduction of Sn(IV) with 2 × L, at a net charge of −1, to Sn(II), with a proton for each electron", "what_changes": "the ligand L", "about": "These values are gathered from the members' own records, and the series may have further members that aren't given here. A pair of members is compared in the methods that have both. The methods disagree on it if two put it in opposite orders, each by more than any stated margin, and it's otherwise too close to tell if one is within that margin. Signs are counted likewise. A percentage is null where the mean size is within the margin. Agreement between methods doesn't show that they're right.", "quantities": [{"quantity": "standard potential against the hydrogen electrode, in V, with 12 outer waters", "methods_and_checks": ["Single points in def2-TZVPD and SMD water, with any CCSD(T) in a local approximation (DLPNO) and near its basis limit, on B3LYP-D4's structures and vibrations of the lowest forms that a learned potential proposed, at 25 °C. Any CCSD(T) has ωB97M-V's outer waters. All methods share their arrangements, which scatter by about 6 kJ/mol a solute, so small differences between members may be chance. Against 76 potentials that were measured, or follow from measured constants, ωB97M-V's values with 12 outer waters were 0.20 V off on average (34% of their mean size), with a mean error of +0.12. The other methods' average misses were: PBE0-D3(BJ) 0.19, r²SCAN-D4 0.31, CCSD(T) 0.08 (on 12). Between like-charged cases that differ only in the ion or the ligand, the 104 changes were off by 35% of their measured mean size, and 96% of the 83 of 0.2 V or more had the right sign. Within one oxidation state, the 46 changes were off by 14% of their measured mean size, and 100% of the 35 of 0.2 V or more had the right sign. The check of ωB97M-V, whose marks were 0.3 V, 50% and 85%, was passed."], "members": [{"member": "chloride", "note": "[SnCl₂(OH)₃(H₂O)]⁻ + 2 H⁺ + 2 e⁻ ⇌ [SnCl₂(OH)]⁻ + 3 H₂O.", "ωB97M-V": 0.15, "PBE0-D3(BJ)": 0.3, "r²SCAN-D4": 0.1, "CCSD(T)": 0.14}, {"member": "fluoride", "note": "[SnF₂(OH)₃(H₂O)]⁻ + 2 H⁺ + 2 e⁻ ⇌ [SnF₂(OH)]⁻ + 3 H₂O.", "ωB97M-V": 0.12, "PBE0-D3(BJ)": 0.27, "r²SCAN-D4": 0.07, "CCSD(T)": 0.08}], "agreement": {"margin": 0.05, "all methods": {"on_each_member's_sign": {"agree": 2, "disagree": 0}, "on_each_pair's_order": {"agree": 0, "disagree": 0, "too_close_to_tell": 1}}, "PBE0-D3(BJ) against ωB97M-V": {"on_each_member's_sign": {"agree": 2, "disagree": 0}, "on_each_pair's_order": {"agree": 0, "disagree": 0, "too_close_to_tell": 1}, "mean_difference": 0.15, "mean_absolute_difference_as_percent_of_the_mean_size": 111.1, "mean_absolute_difference_in_changes_between_members_as_percent_of_their_mean_size": null}, "r²SCAN-D4 against ωB97M-V": {"on_each_member's_sign": {"agree": 2, "disagree": 0}, "on_each_pair's_order": {"agree": 0, "disagree": 0, "too_close_to_tell": 1}, "mean_difference": -0.05, "mean_absolute_difference_as_percent_of_the_mean_size": 37.0, "mean_absolute_difference_in_changes_between_members_as_percent_of_their_mean_size": null}, "CCSD(T) against ωB97M-V": {"on_each_member's_sign": {"agree": 2, "disagree": 0}, "on_each_pair's_order": {"agree": 0, "disagree": 0, "too_close_to_tell": 1}, "mean_difference": -0.025, "mean_absolute_difference_as_percent_of_the_mean_size": 18.5, "mean_absolute_difference_in_changes_between_members_as_percent_of_their_mean_size": null}}}, {"quantity": "standard potential against the hydrogen electrode, in V, with no outer waters", "methods_and_checks": ["Single points in def2-TZVPD and SMD water, with any CCSD(T) in a local approximation (DLPNO) and near its basis limit, on B3LYP-D4's structures and vibrations of the lowest forms that a learned potential proposed, at 25 °C. Each species' form was chosen by ωB97M-V, allowing for outer waters, and so needn't be its lowest without them, or in another method. Against 76 potentials that were measured, or follow from measured constants, ωB97M-V's values with no outer waters were 0.47 V off on average (83% of their mean size), with a mean error of +0.43. The other methods' average misses were: PBE0-D3(BJ) 0.36, r²SCAN-D4 0.27, LC-ωPBE-D3(BJ) 0.44, CCSD(T) 0.29 (on 12). Between like-charged cases that differ only in the ion or the ligand, the 104 changes were off by 29% of their measured mean size, and 99% of the 83 of 0.2 V or more had the right sign. Within one oxidation state, the 46 changes were off by 18% of their measured mean size, and 100% of the 35 of 0.2 V or more had the right sign. The check of ωB97M-V, whose marks were 0.3 V, 50% and 85%, was missed."], "members": [{"member": "chloride", "note": "[SnCl₂(OH)₃(H₂O)]⁻ + 2 H⁺ + 2 e⁻ ⇌ [SnCl₂(OH)]⁻ + 3 H₂O.", "ωB97M-V": 0.39, "PBE0-D3(BJ)": 0.47, "r²SCAN-D4": 0.29, "LC-ωPBE-D3(BJ)": 0.31, "CCSD(T)": 0.37}, {"member": "fluoride", "note": "[SnF₂(OH)₃(H₂O)]⁻ + 2 H⁺ + 2 e⁻ ⇌ [SnF₂(OH)]⁻ + 3 H₂O.", "ωB97M-V": 0.31, "PBE0-D3(BJ)": 0.38, "r²SCAN-D4": 0.21, "LC-ωPBE-D3(BJ)": 0.24, "CCSD(T)": 0.27}], "agreement": {"margin": 0.05, "all methods": {"on_each_member's_sign": {"agree": 2, "disagree": 0}, "on_each_pair's_order": {"agree": 1, "disagree": 0}}, "PBE0-D3(BJ) against ωB97M-V": {"on_each_member's_sign": {"agree": 2, "disagree": 0}, "on_each_pair's_order": {"agree": 1, "disagree": 0}, "mean_difference": 0.075, "mean_absolute_difference_as_percent_of_the_mean_size": 21.4, "mean_absolute_difference_in_changes_between_members_as_percent_of_their_mean_size": 12.5}, "r²SCAN-D4 against ωB97M-V": {"on_each_member's_sign": {"agree": 2, "disagree": 0}, "on_each_pair's_order": {"agree": 1, "disagree": 0}, "mean_difference": -0.1, "mean_absolute_difference_as_percent_of_the_mean_size": 28.6, "mean_absolute_difference_in_changes_between_members_as_percent_of_their_mean_size": 0.0}, "LC-ωPBE-D3(BJ) against ωB97M-V": {"on_each_member's_sign": {"agree": 2, "disagree": 0}, "on_each_pair's_order": {"agree": 1, "disagree": 0}, "mean_difference": -0.075, "mean_absolute_difference_as_percent_of_the_mean_size": 21.4, "mean_absolute_difference_in_changes_between_members_as_percent_of_their_mean_size": 12.5}, "CCSD(T) against ωB97M-V": {"on_each_member's_sign": {"agree": 2, "disagree": 0}, "on_each_pair's_order": {"agree": 1, "disagree": 0}, "mean_difference": -0.03, "mean_absolute_difference_as_percent_of_the_mean_size": 8.6, "mean_absolute_difference_in_changes_between_members_as_percent_of_their_mean_size": 25.0}}}]}